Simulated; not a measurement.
{"formula": "Zr2ICl5", "space_group": "Amm2", "property": "relaxed structure and formation energy", "method": {"name": "r²SCAN+rVV10", "program": "dft", "known_error": "On crystals of molecules or chains in our tests, it missed measured formation enthalpies by 0.07 eV per atom and volumes by 3% on average. Its competing phases and elements may have used any of our builds. Put on one zero, their energies agreed within 0.13 meV per atom in nine of ten, but about one magnetic run in fifty ended in another state."}, "notes": ["A learned potential took the relaxation's first steps, and DFT finished it. No distortion of lower symmetry was looked for, except any that an order of spins or orbitals brings, so the crystal may be unstable against one.", "The values with spin–orbit coupling rest on a further run, with no atom moved. All the others leave it out.", "The hull is built from a list of measured and predicted phases of these elements, in the same method. Most of those were relaxed by a learned potential and then loosely by DFT, which in a few left the potential's cell as it was.", "In our tests the cohesive energies of 22 transition metals missed by 0.4 eV per atom on average, and a compound carries its elements' errors in proportion.", "A label such as Cl1 counts that element's sites, in the structure's order.", "The formation energy is relative to ω-Zr (lower in r²SCAN+rVV10 than its usual form), solid I₂ and Cl₂ molecules.", "Our list of phases has no other structure of this formula, so none was compared."], "caution": "Some of these results are doubtful; see the notes after them.", "values": {"formation_energy_eV_per_atom": -1.936, "energy_above_hull_meV_per_atom": 13, "cohesive_energy_eV_per_atom": 4.43, "band_gap_eV": 0.35, "gap_is_direct": false, "least_direct_gap_eV": 0.45, "density_g_per_cm3": 3.46, "volume_Å3_per_atom": 29.2, "magnetic_order": "none", "formation_energy_with_spin_orbit_eV_per_atom": -1.933, "band_gap_with_spin_orbit_eV": 0.34, "least_direct_gap_with_spin_orbit_eV": 0.44, "dimensions_of_bonding": 1, "is_polar": true, "nearest_neighbours_Å": {"Zr–Cl": 2.53, "Zr–I": 2.86}, "neighbours": {"Zr": "5 Cl (2 at 2.53, 2 at 2.56 and 1 at 2.58 Å), 1 I at 2.86 Å and 2 Zr at 2.96 and 3.16 Å [ZrCl₅I octahedron, angles 85 to 93°]", "I": "2 Zr at 2.86 Å (62° apart)", "Cl1": "2 Zr at 2.58 Å (75° apart)", "Cl2": "2 Zr at 2.53 Å (72° apart)", "Cl3": "2 Zr at 2.56 Å (76° apart)"}, "lowest_mixture_of_other_formulas": [{"formula": "ZrCl4", "space_group": "P2/c", "share_of_atoms": 0.521, "formation_energy_eV_per_atom": -2.161, "structure_is_from": "the Materials Project"}, {"formula": "ZrCl2", "space_group": "R3m", "share_of_atoms": 0.312, "formation_energy_eV_per_atom": -2.04, "structure_is_from": "the Materials Project"}, {"formula": "ZrI3", "space_group": "Pmmn", "share_of_atoms": 0.167, "formation_energy_eV_per_atom": -1.113, "structure_is_from": "the Materials Project"}], "energy_above_that_mixture_meV_per_atom": 13}, "structure": {"cell": {"a": 6.118, "b": 11.075, "c": 6.897}, "sites": [["Zr", "4c", 0.2421, 0, 0], ["I", "2a", 0, 0, 0.355], ["Cl", "2b", 0.5, 0, 0.7039], ["Cl", "4d", 0, 0.1583, 0.8439], ["Cl", "4e", 0.5, 0.1624, 0.1331]], "relaxed_in": "r²SCAN+rVV10", "before_relaxation": {"source": "a calculated one from the Open Quantum Materials Database", "space_group": "Amm2", "cell": {"a": 6.153, "b": 11.395, "c": 7.007}, "sites": [["Zr", "4c", 0.2456, 0, 0], ["I", "2a", 0, 0, 0.349], ["Cl", "2b", 0.5, 0, 0.7056], ["Cl", "4d", 0, 0.1535, 0.8452], ["Cl", "4e", 0.5, 0.1587, 0.1337]]}}, "notes_on_the_results": {"notes": ["With a gap as narrow as this crystal's, r²SCAN+rVV10 can put the wrong valley lowest, as it does in Ge.", "Through its 1 I and 5 Cl, Zr shares faces with 2 Zr.", "The strongest bonds, judged by their lengths, form chains, and the shortest contact between those is Cl–Cl at 3.77 Å.", "No lower state came from starting with parallel or opposed spins.", "The band gap is indirect, from a point near k = (0.5, 0.17, 0.36) to the zone-boundary point k = (0, 0.5, 0.5). The least direct gap lies at the zone-boundary point k = (0.5, 0.5, 0.5). Here k is in the reciprocal axes of the conventional cell.", "Spin–orbit coupling changes the gap by at most a third, and on average narrows the direct gaps by under a third of the least one, so the bands are taken not to be inverted by it.", "In r²SCAN+rVV10, a gap as narrow as this crystal's is often half the real one, or less."]}, "run_times": {"relaxation_and_ground_state": ["The learned potential PET-MAD, first guess at the structure, which DFT may not use (8 atoms): 14 s on 4 vCPUs (Intel Xeon).", "r²SCAN+rVV10 single point, 5 runs (8 atoms): from 9 s (48 k-points, light settings) to 24 s (48 k-points, spin-polarised) on 4 vCPUs (Intel Xeon), summing to 79 s.", "r²SCAN+rVV10 relaxation (8 atoms, 72 k-points, 8 steps): 31 s on 4 vCPUs (Intel Xeon).", "r²SCAN+rVV10 relaxation (8 atoms, 180 k-points, 7 steps): 18 s on 16 vCPUs (Intel Xeon).", "r²SCAN+rVV10 single point with band energies (8 atoms, 90 k-points, bands at 115 k-points): 6 s on 16 vCPUs (AMD EPYC).", "r²SCAN+rVV10 single point with band energies (8 atoms, 90 k-points, bands at 40 k-points): 21 s on 4 vCPUs (Intel Xeon).", "r²SCAN+rVV10+SOC single point with band energies, 2 runs (8 atoms, 48 k-points): 11 s (bands at 12 k-points) and 27 s (with a search for the band edges over many further k-points) on 16 vCPUs (Intel Xeon).", "Together these used 26 vCPU-minutes."]}}